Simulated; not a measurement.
{"formula": "AuInS", "space_group": "P2_1/c", "property": "point defect", "of": {"defect": "In on S's site"}, "method": {"name": "r²SCAN supercell at one k-point, searched from several starting structures in PBEsol, corrected for its size, and set against HSE06's band edges", "program": "VASP 6.6.1, with our DFT code for the band edges and the permittivity, and pydefect 0.10.1 for the correction"}, "notes": ["Charges from +3 to −3 were calculated, in a supercell of 48 atoms whose images lie 9.9 Å apart. There, at one mean-value k-point, away from Γ, VASP relaxed 21 defect structures with PBEsol, and then, with r²SCAN, the best at each charge that the defect held. A relaxation stops, often at its first step in the second functional, once it is predicted to gain under 4 meV more in the first or 8 meV in the second, and that gain is counted. One that runs out of steps may have up to 50 meV left. The size correction (after Kumagai and Oba) uses a static permittivity of 12 to 25 by axis.", "The remaining notes are on the crystal's structure and ground state.", "The gap in r²SCAN is typically 20 to 30% too narrow, by our tests."], "caution": "Some of these results are doubtful; see the notes after them.", "values": {"host_band_gap_eV": 1.39, "stable_charges": [3, 2, 1, 0, -1], "further_charges_may_be_stable": true, "transition_levels": [{"charges": "+3/+2", "above_valence_band_eV": 0.69, "below_conduction_band_eV": 0.69}, {"charges": "+2/+1", "above_valence_band_eV": 0.8, "below_conduction_band_eV": 0.58}, {"charges": "+1/0", "above_valence_band_eV": 1.05, "below_conduction_band_eV": 0.34}, {"charges": "0/-1", "above_valence_band_eV": 1.12, "below_conduction_band_eV": 0.26}], "formation_energy_with_fermi_level_at_valence_band_top_eV": {"+3": -0.15, "+2": 0.54, "+1": 1.34, "0": 2.39, "-1": 3.51, "-2": 5.05, "-3": 6.69}, "formation_energy_with_fermi_level_in_mid_gap_eV": null, "growth_for_these_energies": {"favours_the_defect": "most", "chemical_potentials_from_elements_at_0_K_eV": {"In": -0.56, "S": -0.91}, "in_equilibrium_with": ["the phases into which the crystal would decompose, in its place", "solid AuIn from our own calculations", "solid Au₁₀In₃ from the Materials Project", "solid In₂S₃ from the Materials Project"]}, "unpaired_electrons": {"+3": 0, "+2": 1, "+1": 0, "0": 1, "-1": 0}, "capture_of_a_carrier": {"charge_before": 2, "captures": "hole", "zero_phonon_line_eV": 0.69, "relaxation_energy_eV": 0.16, "mean_phonon_energy_meV": 17, "huang_rhys_factor": 9.8, "classical_barrier_to_nonradiative_capture_eV": 0.44, "emission_peak_if_radiative_eV": 0.53, "emission_width_at_300_K_eV": 0.22}}, "structure": {"cell": {"a": 6.608, "b": 6.419, "c": 7.206, "beta": 114.58}, "sites": [["Au", "4e", 0.2342, 0.2417, 0.2561], ["In", "4e", 0.3674, 0.6139, 0.1963], ["S", "4e", 0.1397, 0.6263, 0.8017]], "relaxed_in": "r²SCAN", "starting_structure": "a calculated one from the Alexandria database"}, "ground_state": {"method": "r²SCAN", "program": "our DFT code", "energy_above_hull_meV_per_atom": 42, "magnetic_order": "none"}, "notes_on_the_results": {"notes": ["Aligned by the mean electrostatic potential, HSE06's valence-band top lies 0.21 eV below r²SCAN's, and its conduction-band bottom 0.05 eV above r²SCAN's, whose gap is 1.13 eV with the supercell's settings. These values leave out spin–orbit coupling, which hardly changes the ground state's gap. Unless it is said below, a deep level stays put while those edges move, so its depth changes by that edge's shift.", "At a charge of −1, it has 3 Au at 2.61 to 2.94 Å and 1 In at 2.90 Å, where S had 2 Au at 2.49 Å and 2 In at 2.56 to 2.61 Å (of which 1 In is now 3.38 Å away), and lies 1.0 Å off the site. At a charge of 0, with one unpaired electron and 38% of the atoms' spin on two In, one Au and one S, it has 3 Au at 2.62 to 3.03 Å and 1 In at 2.87 Å, where S had 2 Au at 2.49 Å and 2 In at 2.56 to 2.61 Å (of which 1 In is now 4.05 Å away), and lies 1.0 Å off the site. At a charge of +1, it has 3 Au at 2.65 to 3.00 Å, 1 In at 3.01 Å and 2 S at 3.11 Å, where S had 2 Au at 2.49 Å and 2 In at 2.56 to 2.61 Å (of which 1 In is now 4.05 Å away), and lies 1.1 Å off the site. At a charge of +2, with one unpaired electron and 45% of the atoms' spin on three In and two Au, it has 3 Au at 2.70 to 2.98 Å, 2 S at 2.93 to 3.18 Å and 1 In at 3.04 Å, where S had 2 Au at 2.49 Å and 2 In at 2.56 to 2.61 Å (of which 1 In is now 4.24 Å away), and lies 1.2 Å off the site. At a charge of +3, it has 3 Au at 2.76 to 2.94 Å, 2 S at 2.84 to 3.23 Å and 1 In at 3.09 Å, where S had 2 Au at 2.49 Å and 2 In at 2.56 to 2.61 Å (of which 1 In is now 4.36 Å away), and lies 1.3 Å off the site.", "At a charge of −3 it or the atoms near it can rearrange, but the best such structure that was found misses being stable by 0.41 eV where it comes nearest: it has 3 Au at 2.63 to 2.94 Å and 2 In at 2.76 to 3.03 Å, where S had 2 Au at 2.49 Å and 2 In at 2.56 to 2.61 Å, and lies 1.0 Å off the site.", "These energies put the crystal 42 meV per atom above its competing phases of other formulas, so it is taken as level with them, which narrows the chemical potentials' range or fixes them.", "At a charge of +2 the defect can capture a hole from the valence-band top, which frees 0.69 eV. The atoms then move, by 3.6 amu^½ Å in mass-weighted distance, and give 0.16 eV to phonons, so the emission peaks at 0.53 eV. Of that relaxation, 0.06 eV is the correction for the cell's size, mostly for the ions' polarisation beyond it. The motion and its forces are only those within the cell. By the forces that set off that motion, the phonons' mean energy is 17 meV, and so the Huang–Rhys factor is 9.8. That makes the band 0.12 eV wide at half its height in the cold, and 0.22 eV at 300 K. The two states' parabolas cross 0.44 eV up, which is the classical barrier to capture without light. Any error in HSE06's gap passes into these energies. Stiff modes rule the phonons' mean energy, so the Huang–Rhys factor is a lower bound. In our tests in GaN, this method's emission peaks were 0.15 to 0.9 eV too low.", "Not every starting structure settled in the search for a distortion that traps an electron at a charge of +1, so a lower state at a charge of 0 may have been missed.", "These numbers aren't settled, and are only for information. In mid-gap the formation energy came out at 1.92 eV.", "With the Fermi level less than 0.05 eV above the valence-band top its energy is below zero, so it would form until it had pushed the Fermi level back.", "At a charge of −2, where it isn't stable, the last carriers may be the band's own, which only so small a cell holds near the defect. The charges +2 and 0 are stable by 0.05 eV at most, which is within this method's error, so they may not all be stable. No charge more positive than +3 was calculated, though it may reach one, so a level may be missing, and the formation energy too high. Only the nearest neighbours are listed, so longer bonds may be left out."], "on_the_method": {"known_error": "This sort of defect wasn't checked systematically, but donors' levels deeper than 0.1 eV were 0.4 eV from measured ones on average, and anion vacancies' 0.6 eV; formation energies were 0.5 eV off for Schottky and Frenkel pairs, nearly all in halides, and a like calculation of neutral oxygen vacancies was 0.8 eV off."}}, "run_times": {"this_property": ["Our DFT code, r²SCAN single point (12 atoms, 36 k-points): 12 s on 4 vCPUs (Intel Xeon).", "Our DFT code, HSE06 single point with band energies (12 atoms, 64 k-points, bands at 7 k-points): 3.3 min on 16 vCPUs (AMD EPYC).", "Our DFT code, r²SCAN single point with band energies (12 atoms, 80 k-points, bands at 4 k-points): 20 s on 4 vCPUs (Intel Xeon).", "Our DFT code, r²SCAN DFPT Γ-point phonons, permittivity and Born charges with their ground state (12 atoms, 90 k-points, 7×7×7 k-mesh for the density and further k-points of its own for the field's response): 2.1 min on 16 vCPUs (AMD EPYC).", "pydefect, finite-size charge corrections, 26 runs: 1 to 2 s each on 4 vCPUs (AMD EPYC), summing to 44 s.", "Its runs, timed or not, include those on the perfect crystal, and any on an element, but not those behind its hull of competing phases."]}}